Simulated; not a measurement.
{"film": "amorphous In₂O₃ (in cells of 150 atoms)", "defect": "an oxygen vacancy", "series": "Oxygen vacancies in amorphous In₂O₃ (in cells of 150 atoms), from site to site", "method": "Plane-wave PAW DFT in our DFT code, at the one k-point (¼, ¼, ¼) and at the film's own fixed lattice. r²SCAN found the structures, with the middle of a smooth cutoff at 330 eV in the searches and then at 540 eV. HSE06, DD-PBE0 and HISS are single points at those structures, at 510 eV. DD-PBE0 has 1/ε∞ = 0.238 of exact exchange, by the film's calculated ε∞, and HISS is a double range-separated hybrid. An even number of electrons was relaxed without spin, and then tested for a lower magnetic state in r²SCAN, but in the hybrids only at saddles with a narrow gap. \"HSE06, relaxed\" is no single point, but has each structure converged again in HSE06. At each charge DFT relaxed starting structures about the site, and for a full shell that stayed there a learned potential proposed more. The lowest form at the site was taken, which needn't be the lowest in the cell. Where hops were searched, it then settled, step by step, into any lower minimum that it reaches with its electrons kept, either over less than 0.2 eV or, if that minimum is no hop away, by a way no higher than its lowest hop. Values are for the settled form unless they say otherwise. A vacancy lies at that O site of the perfect film which is left over when all O are matched to those by the least movement, so it can move while trapped electrons stay on some of the same metals. An ionised one often settles at another site, and its main level then includes that move. Annealing, which wasn't done, would let an ionised one find lower sites and the glass close up further about it, and so raise its levels. Where no other start held two electrons, some moved metals or an O by 1 to 3 Å to make room for them, and how fast such a form arises is unknown. A formation energy has the Fermi level at the conduction edge, counts O from ½O₂ and H from ½H₂ at rest, and has Kumagai and Oba's correction for a charge's images. A level (q/q′) is the Fermi level at which those charges tie. Levels are counted from the same method's conduction edge in the perfect cell, with its atoms at rest, so a negative one is in the gap and a positive one in the band. That edge is at Γ, from a 2×2×2 mesh. Electrons that spread over more than a quarter of the atoms are the band's, and give no value. Atoms' shares and charges, lengths and harmonic wavenumbers are r²SCAN's. A free energy adds the ideal gas and three modes for each atom that comes or goes, and no other change in the film's vibrations or edges. To see whether the glass itself had relaxed, each full shell's form was undone, with any missing O put back in the best of up to 25 holes. A form one hop away wasn't, and may include such a gain. It's the end of one of the lowest few hops, and others may end lower. A metal counts as bonded to O and to H within 2.65 and 2.45 Å for In. A bond to O is broken or made if it passes that by 0.15 Å on both sides. Coordinates are in Å from the O, the vacant site, the H or the middle of two H.", "film's_making": "The film is modelled by 6 cubic and periodic cells of 150 atoms, with no surface and no hydrogen of their own. They're fully oxidised (In at +3), so no cation dopes them, and they have no carriers. A learned potential cooled each from a melt, at 30 K/ps from 1,900 to 700 K, at no pressure. 6 more of this film's cells were dropped for beginning to crystallise. r²SCAN relaxed the cells to zero pressure, though a cube keeps a shear stress, mostly of 1 to 2 GPa, and aged them: it put a vacancy (neutral, and +2) or a proton at each O, or a hydride beside each metal atom, relaxed, undid that and relaxed again, and kept forms that were over 0.04 eV lower with no O–O or metal–metal bond. A wider search can still find lower ones. A sputtered or ALD film isn't made so, and its structure may differ.", "known_errors": "A random sample of defects was repeated, across some tens of amorphous oxides of In or Sn with various other cations. At the same structures, 34 r²SCAN levels differed in VASP by 0.03 eV, and 70 formation energies by 0.05 (root mean squares; 2 and 4% of the gap). From each method's conduction edge, 136 levels lay on average 0.53 eV higher in r²SCAN than in the RPA with G₀W₀'s edge, and 0.38 higher in HSE06 (20 and 14% of G₀W₀'s gap). DD-PBE0's and HISS's differed from the RPA's by 2 and 4% of it (root mean squares), though their gaps are 19 and 23% wider. None of those was a one-electron level, or that of a hydroxyl's own search. The following tests are of the same methods in amorphous In–Ga–Zn oxides, and not in this film. At 34 sites r²SCAN's search was repeated with twice the effort and another seed. Of their 60 forms, 49 kept their energy within 0.05 eV. Seven came out lower, by up to 0.4 eV (about 30% of r²SCAN's gap), and four higher, by up to 0.75. Forms in five compositions were relaxed again in cells eight times as large, in r²SCAN at the lower cutoff and with no new search. Some bare vacancies then gave their electrons to the band, and fell by 0.4 to 1.5 eV (30% of r²SCAN's gap or more), so the small cell can hold forms that a film wouldn't. They were all three neutral ones whose filled level lay within 0.3 eV of the conduction edge, three of 13 from there to 0.7, and seven of nine at +1 within 0.6, but none of 13 deeper forms. With electrons kept at the defect, 39 levels moved by 0.05 eV (root mean square; 4% of that gap), and 81 formation energies by 0.06, but 20 others, in which more than five atoms move over 0.5 Å, by 0.18 (15%). Where the ionised vacancy barely stays at its site, how far it settles depends on the search. ", "lab_check": "Nothing that this method gives for defects in this film has been checked against measurements. Against six measured amorphous oxides with Sn or Mg, HSE06's gaps were on average 31% too narrow, and HISS's and DD-PBE0's 12 and 15% off (root mean squares). What follows is of the same method in oxides of In, Ga and Zn alone. We found no measured thermodynamic level or formation energy of this defect in an amorphous film, so those and their trends with composition are unchecked. In crystalline ZnO, each method makes the vacancy deep, with no stable +1 charge, as is observed. Its filled level's depth there was 32% (1.0 eV) less than its absorption peak's energy in HSE06, which misses our bar of 0.8 eV, and 9 to 11% less in DD-PBE0 and HISS. With no bar set, 53 neutral vacancies' filled levels in amorphous InGaZnO₄ were compared with the mean optical depths of states in two sorts of transistor, which were put down to vacancies only by comparison with DFT. On average HSE06's were 17 and 31% too shallow, DD-PBE0's 36 and 13% too deep, and HISS's within 15%. HSE06's gap of amorphous InGaZnO₄ is 21% under measured ones, and DD-PBE0's and HISS's are 8 to 9% over.", "cell": {"atoms": "In60 O90", "side_Å": 12.55, "film's_density_g/cm³": 7.01}, "site": "cell 3, site 71 (In3), an O that was chosen at random, apart from its cell's others", "that_O_in_the_perfect_film": {"its_metals_(and_how_many_O_each_has)": "In at 2.10 Å (5 O), In at 2.12 Å (5 O), In at 2.17 Å (5 O)", "Bader_charge_e": -1.27, "electron's_potential_energy_over_the_mean_at_O_eV": 0.07, "atoms_within_3.5_Å_xyz": "O 0.00 0.00 0.00; In -2.08 -0.24 0.21; In 1.02 -1.86 0.08; In 0.84 1.73 1.00; O -0.16 2.50 -0.69; In -0.55 1.12 -2.38; O 1.00 -1.57 2.26; O -2.12 -0.37 -2.04; O -0.22 -2.57 -1.48; O 2.66 -1.26 -1.06; O -2.01 -1.11 2.14; O -0.33 1.37 2.83; O 2.92 1.38 0.73; O -2.91 1.62 0.56; O 0.88 -0.13 -3.26"}, "cell's_gap_eV": {"r²SCAN": 1.03, "HSE06": 1.96, "DD-PBE0": 2.54, "HISS": 2.91, "HSE06, relaxed": 2.03}, "calculated_static_permittivity_in_the_correction": 16.6, "charges": [{"charge": "+2", "starting_structures": "27, of which 1 went to another place or bonding", "film's_change": {"furthest_move": "O by 1.23 Å", "move_over_0.5_Å": "7 O", "bonds_broken": "7 In–O", "bonds_made": "5 In–O"}, "atoms_within_3.5_Å_xyz": "O -0.66 1.44 -0.44; In -2.25 -0.02 0.04; In 1.02 -2.13 0.14; In 0.89 2.02 0.98; O -0.30 -2.32 -1.43; O 0.89 -1.60 2.17; In -0.72 0.96 -2.73; O -2.05 -0.52 2.11; O 2.63 -1.43 -0.85; O -2.30 -0.38 -2.12; O 2.77 1.08 1.05; O -0.24 1.46 2.81; O 0.98 -0.19 -3.22", "formation_energy_eV": {"r²SCAN": 1.37, "HSE06": 1.41, "DD-PBE0": 1.93, "HISS": 2.48, "HSE06, relaxed": 1.47}, "of_which_the_images'_correction_in_r²SCAN_eV": 0.29, "a_lower_form_one_hop_away": {"hop": "the vacancy moves", "barrier_in_r²SCAN_eV": 0.43, "formation_energy_eV": {"r²SCAN": 0.51, "HSE06": 0.55, "DD-PBE0": 1.07, "HISS": 1.58, "HSE06, relaxed": 0.62}}}, {"charge": "+1", "starting_structures": "5, of which 5 gave electrons to the conduction band", "no_form": "r²SCAN found none here, and the hybrids weren't tried."}, {"charge": "0", "starting_structures": "67, of which 47 gave electrons to the conduction band and 4 went to another place or bonding", "trapped_electrons": {"of_the_highest_filled_level": "In with 4 O has 20% (and gains 0.55 e), In with 4 O has 10% (and gains 0.29 e)", "closest_of_those_metals": "In–In at 3.17 Å, against 3.50 in the perfect film"}, "film's_change": {"furthest_move": "O by 0.83 Å", "move_over_0.5_Å": "5 O and 4 In", "bonds_broken": "6 In–O", "bonds_made": "8 In–O"}, "atoms_within_3.5_Å_xyz": "In -1.72 -0.28 0.21; In 0.92 -2.02 0.14; O -0.22 2.16 -0.86; In 0.99 2.34 0.90; O -2.10 -0.36 -2.00; O 0.89 -1.64 2.29; O -0.19 1.62 2.52; O -0.20 -2.62 -1.55; O 2.60 -1.41 -0.92; In -0.73 1.09 -2.85; O -2.05 -0.48 2.35; O 2.90 1.40 0.83; O -2.93 1.53 0.45; O 0.93 -0.15 -3.21", "trapped_electrons'_Kohn–Sham_level_eV": {"r²SCAN": 0.17, "HSE06": -0.12, "DD-PBE0": -0.65, "HISS": -0.38, "HSE06, relaxed": -0.42}, "formation_energy_eV": {"r²SCAN": 2.88, "HSE06": 2.76, "DD-PBE0": 2.78, "HISS": 3.4, "HSE06, relaxed": 2.74}}], "level_(+2/0)_from_the_conduction_edge_eV": {"r²SCAN": 0.76, "HSE06": 0.68, "DD-PBE0": 0.42, "HISS": 0.46, "HSE06, relaxed": 0.63}, "that_level_with_the_lower_forms_one_hop_away_eV": {"r²SCAN": 1.19, "HSE06": 1.11, "DD-PBE0": 0.85, "HISS": 0.91, "HSE06, relaxed": 1.06}, "stable_charge_at_the_conduction_edge,_before_any_hop": {"r²SCAN": "+2", "HSE06": "+2", "DD-PBE0": "+2", "HISS": "+2", "HSE06, relaxed": "+2"}, "those_methods_agree_on_it": true, "notes": ["At charge +2, the film doesn't go back once the defect is undone, but in r²SCAN stays 0.10 eV over where it began.", "At charge 0, in r²SCAN and HSE06, the highest filled level lies over the conduction edge or within 0.3 eV of it, so in a larger cell the band may take its electrons.", "At charge 0, r²SCAN's search found a way under 0.2 eV high on which it gives electrons to the conduction band.", "At charge 0, the first starts gave no form, so further ones moved metals or an O by 1 to 3 Å, and how fast this one arises is unknown."], "note_on_the_runs": "A run of rough relaxations has up to four, with the time of all and the steps of the longest.", "run_times": ["rough r²SCAN relaxations of a search, in our DFT code, 46 runs (149 to 150 atoms): 38 to 1,615 s each on 4 vCPUs (AMD EPYC, Intel Xeon).", "relaxations with a learned potential, and not DFT, 2 runs (149 atoms): 6 to 7 s each on one shared H100.", "r²SCAN relaxation and single point, in our DFT code, 5 runs (149 to 150 atoms): 185 to 759 s each on 8 vCPUs (AMD EPYC, Intel Xeon).", "single points in HSE06, DD-PBE0, HISS, with the search for lower states, in our DFT code, 2 runs (149 atoms): 646 to 752 s each on 16 vCPUs (AMD EPYC).", "HSE06 relaxation and single point, in our DFT code, 2 runs (149 atoms): 338 to 647 s each on 16 vCPUs (AMD EPYC, Intel Xeon).", "the molecule O₂ in each method, in our DFT code (2 atoms): 202 s on 8 vCPUs (AMD EPYC).", "r²SCAN force constants by finite differences, in our DFT code (150 atoms): 257 s on 8 vCPUs (Intel Xeon).", "single points in HSE06, DD-PBE0, HISS, with the search for lower states, in our DFT code (150 atoms): 41 s on one H100.", "HSE06 relaxation and single point, in our DFT code (150 atoms): 18 s on one H100.", "single points in r²SCAN, HSE06, DD-PBE0, HISS, with the search for lower states, in our DFT code (150 atoms): 2,017 s on 32 vCPUs (AMD EPYC).", "single points in HSE06, with the search for lower states, in our DFT code (150 atoms): 684 s on 32 vCPUs (AMD EPYC)."]}